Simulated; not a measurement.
{"material": "amorphous SiO₂/largely crystalline HfO₂ with an oxide layer of 50% Nb and 50% Zr", "family": "dipole layers between amorphous silica and largely crystalline hafnia", "design": {"dopant": "Nb", "codopant": "Zr", "share": 50}, "added_cations_1e14_per_cm2": {"Nb": 3.63, "Zr": 3.63}, "method": "Learned potentials made this structure. NEP89 quenched the two films, and PET-MAD relaxed them, and then, with every mass set to 25 u, melted the middle of the stack at 5000 K, held it at 3200 K for 4.5 ps, cooled it to 1400 K in 9 ps and then to 100 K, and relaxed it. r²SCAN at 500 eV (PAW, Γ point, dipole correction) then relaxed it for up to 12 steps, towards 0.12 eV/Å. Atoms tagged 0 stayed where the potentials put them, and those tagged 2 moved as one body. The undoped stacks' and crystalline oxides' values were calculated beforehand in the DFT code, with the same PAW files. A threshold shift is the vacuum step of a blank, which is the same stack with a layer of HfO₂, less this stack's.", "check_against_measurements": "This method missed its check: for six elements, differences between mean shifts were 0.32 V off, where 0.25 was allowed and predicting no change gives 0.44. That supports a large change's direction, and not its size. The other quantities are unchecked. No measured shift was compared for Nb. No measured shift was compared for Zr.", "limits": "There is no silicon channel, gate metal or fixed charge, and the layer was put at the interface by hand. The potentials have no explicit long-range electrostatics. PET-MAD's energies favour large dipoles more than r²SCAN's do, so it probably exaggerates differences between layers. The slab's free faces can set its gap. The melt's height is fixed by an assumed volume for each oxide, which the added thickness mostly repeats.", "note": "This is one small glass. Its step scatters from glass to glass by 0.6 to 1.2 V, depending on the layer, so only the mean of many is a prediction. A state's shares are as the DFT code divides it among the atoms, and another division would give other shares.", "zero_of_the_shifts": "The blank only adds HfO₂ to HfO₂, which should shift nothing, yet its vacuum step lies 0.26 ± 0.05 V from that of the stack with no layer, for an unknown cause. So the zero of these shifts is unsure by about that much, and those from the blank were mostly more negative than the measured ones. This layer's mean shift is negative from the blank and positive from the stack with no layer, so the calculation doesn't show which way it moves a threshold.", "threshold_shift_of_all_cells_V": {"mean": -0.132, "standard_error": 0.067, "cells": 126, "mean_from_the_stack_with_no_layer": 0.133}, "r2SCAN": {"vacuum_step_hafnia_less_silica_eV": -0.79, "slab_gap_eV": 3.289, "highest_filled_state_shares": {"Si": 0.0, "O": 0.96, "Hf": 0.04, "Zr": 0.0, "Nb": 0.0}, "lowest_empty_state_shares": {"Si": 0.01, "O": 0.32, "Hf": 0.04, "Zr": 0.05, "Nb": 0.58}, "threshold_shift_V": -0.477, "largest_force_left_eV_per_angstrom": 0.207, "dopants": {"Nb": {"effective_coordination_number": 4.81, "oxygen_bond_angstrom": 1.925, "share_of_its_oxygens_on_Si": 0.21, "share_of_its_oxygens_on_Hf": 0.58}, "Zr": {"effective_coordination_number": 5.23, "oxygen_bond_angstrom": 2.087, "share_of_its_oxygens_on_Si": 0.24, "share_of_its_oxygens_on_Hf": 0.65}}, "Si_O_Si_bridges": 43, "oxygens_on_one_Si": 10, "O_O_bonds": 0}, "structure_from_the_learned_potentials": {"cell_angstrom": [10.5, 10.5, 29.0], "elements": "Si O Si O O O O O O Si O O Si O O O Si O O O Si O O O Si O O O O O Si O Si Si Si Si Si Si O O O O O Si Si O O O Si O O Si O Si Si O O Si O Si O O O O Si O O O O O Si O O O O Hf O O O O Hf O O Hf O Hf Hf O O O O O Hf O Hf O Hf O Hf Hf Hf O Hf O Hf O Hf O Hf O O Hf O O Hf O Hf O O O O O O Hf Hf Hf Hf O O O O Hf O O O O O O O O O Hf O O O Zr Nb O O O O O Zr O O O O Nb O O O Zr Nb Zr O O O O O Nb", "tags": "11010110011110111000000011111010111100011100100100101001100110111001000112222112122212121111211211121212221122211211221112111221122222221111221211111111111111111111111111", "positions_angstrom": [[0.729, 1.873, 13.611], [9.706, 4.876, 16.846], [9.562, 9.841, 6.327], [10.302, 8.09, 11.884], [8.583, 8.67, 5.719], [4.018, 3.438, 14.508], [10.382, 3.246, 13.852], [3.155, 3.699, 7.882], [9.185, 4.072, 5.622], [2.718, 5.941, 11.131], [2.258, 0.495, 9.795], [10.224, 0.593, 10.531], [8.241, 8.109, 9.328], [2.905, 9.26, 7.615], [4.096, 9.21, 10.038], [6.12, 3.397, 9.926], [2.707, 9.534, 9.242], [1.441, 1.63, 7.318], [7.373, 2.01, 5.802], [2.531, 6.176, 7.332], [7.741, 3.559, 6.253], [5.068, 5.57, 7.612], [2.299, 7.861, 5.392], [6.284, 1.317, 8.073], [1.121, 1.422, 10.517], [1.217, 2.795, 9.613], [8.139, 9.555, 10.032], [5.135, 3.427, 12.348], [7.753, 3.769, 12.122], [8.574, 0.166, 7.344], [2.878, 2.812, 15.496], [7.752, 3.458, 7.909], [4.318, 8.589, 11.52], [7.04, 2.459, 8.986], [6.312, 3.998, 11.409], [8.62, 0.412, 10.789], [7.122, 0.737, 6.817], [2.515, 6.272, 5.715], [0.587, 4.054, 7.338], [7.908, 6.937, 12.825], [7.261, 6.549, 16.155], [3.466, 5.527, 9.756], [2.121, 0.061, 5.414], [1.067, 1.28, 5.749], [6.839, 6.921, 11.615], [4.037, 5.784, 5.238], [10.129, 0.573, 5.415], [1.603, 8.528, 9.842], [3.575, 5.255, 8.166], [0.416, 9.106, 6.839], [1.352, 1.789, 12.093], [7.108, 8.424, 6.418], [4.047, 6.67, 16.512], [5.492, 5.781, 6.052], [1.964, 9.177, 6.289], [7.633, 6.951, 10.241], [4.068, 9.609, 12.773], [1.657, 3.068, 8.054], [7.347, 8.009, 7.978], [4.221, 4.432, 13.231], [9.808, 7.647, 9.264], [6.373, 9.893, 6.259], [3.343, 7.316, 11.708], [2.915, 4.846, 12.334], [0.439, 7.606, 10.423], [0.985, 2.749, 5.04], [1.237, 5.369, 5.166], [8.001, 1.696, 10.019], [6.233, 7.219, 5.786], [6.572, 4.59, 5.726], [0.334, 4.105, 5.737], [5.862, 8.187, 11.726], [7.604, 7.539, 20.416], [2.314, 8.183, 22.14], [0.551, 3.249, 23.955], [4.063, 7.069, 22.426], [5.809, 5.662, 21.941], [0.612, 2.236, 20.333], [3.956, 7.342, 20.23], [7.567, 0.442, 23.892], [7.723, 1.084, 18.474], [4.059, 3.253, 23.953], [0.558, 0.44, 23.897], [4.057, 1.818, 22.428], [5.728, 1.094, 17.91], [0.563, 7.066, 22.433], [5.887, 8.446, 19.673], [7.555, 3.252, 23.951], [4.811, 5.805, 13.906], [8.75, 8.761, 14.69], [9.615, 0.029, 19.077], [5.822, 0.714, 14.807], [9.306, 4.402, 23.528], [5.944, 8.392, 14.981], [2.331, 3.682, 19.812], [2.302, 0.406, 21.943], [7.585, 8.517, 16.686], [2.669, 8.023, 18.188], [8.374, 0.357, 14.362], [2.305, 4.401, 23.528], [3.859, 1.05, 18.65], [5.807, 2.934, 22.133], [0.557, 1.089, 18.207], [4.056, 5.693, 23.894], [0.553, 1.816, 22.426], [4.069, 8.501, 23.955], [2.465, 8.858, 20.022], [0.507, 7.972, 20.213], [5.808, 4.403, 23.522], [7.563, 8.502, 23.952], [5.814, 8.186, 22.131], [1.662, 8.583, 16.416], [6.629, 4.276, 14.945], [9.306, 5.662, 21.947], [9.094, 8.895, 20.054], [1.982, 1.768, 14.651], [9.316, 9.654, 23.524], [9.317, 8.184, 22.139], [8.021, 0.02, 16.545], [3.825, 2.136, 20.252], [0.356, 4.782, 19.702], [0.568, 8.498, 23.96], [7.294, 9.958, 19.698], [9.86, 6.032, 18.435], [9.399, 3.364, 19.984], [7.558, 1.818, 22.422], [5.816, 9.651, 23.523], [7.945, 2.215, 14.904], [0.684, 10.189, 16.746], [5.811, 0.409, 21.941], [7.554, 5.694, 23.9], [7.563, 7.069, 22.427], [4.06, 0.442, 23.896], [2.304, 2.93, 22.143], [9.312, 0.408, 21.936], [2.3, 5.658, 21.945], [4.322, 9.836, 19.756], [2.146, 2.443, 18.263], [2.346, 5.221, 18.396], [1.974, 4.085, 15.878], [0.557, 5.691, 23.905], [2.315, 9.651, 23.528], [7.613, 2.316, 20.194], [9.305, 2.936, 22.134], [4.299, 4.552, 19.595], [6.272, 4.424, 18.935], [3.813, 6.282, 18.413], [5.223, 4.488, 17.021], [1.134, 6.171, 10.801], [3.308, 9.475, 15.659], [3.878, 2.022, 16.513], [8.896, 7.904, 18.178], [8.429, 3.92, 13.959], [10.265, 0.636, 14.016], [2.043, 0.004, 19.031], [0.695, 6.887, 17.086], [5.968, 5.58, 11.46], [4.767, 9.703, 14.558], [7.116, 3.033, 17.613], [0.812, 7.548, 14.667], [9.607, 5.698, 14.189], [5.954, 2.549, 16.078], [9.625, 7.532, 13.576], [0.599, 5.465, 15.645], [8.141, 0.339, 12.345], [9.48, 2.372, 18.231], [5.825, 6.385, 18.743], [5.998, 8.729, 17.728], [8.253, 4.966, 19.259], [5.621, 5.878, 15.672]]}, "structure_after_r2SCAN": {"cell_angstrom": [10.5, 10.5, 29.0], "elements": "Si O Si O O O O O O Si O O Si O O O Si O O O Si O O O Si O O O O O Si O Si Si Si Si Si Si O O O O O Si Si O O O Si O O Si O Si Si O O Si O Si O O O O Si O O O O O Si O O O O Hf O O O O Hf O O Hf O Hf Hf O O O O O Hf O Hf O Hf O Hf Hf Hf O Hf O Hf O Hf O Hf O O Hf O O Hf O Hf O O O O O O Hf Hf Hf Hf O O O O Hf O O O O O O O O O Hf O O O Zr Nb O O O O O Zr O O O O Nb O O O Zr Nb Zr O O O O O Nb", "tags": "11010110011110111000000011111010111100011100100100101001100110111001000112222112122212121111211211121212221122211211221112111221122222221111221211111111111111111111111111", "positions_angstrom": [[0.622, 1.762, 13.559], [9.466, 4.515, 16.102], [9.562, 9.841, 6.327], [10.272, 8.039, 11.641], [8.583, 8.67, 5.719], [3.855, 2.945, 14.184], [10.399, 3.191, 13.876], [3.155, 3.699, 7.882], [9.185, 4.072, 5.622], [2.638, 5.81, 11.075], [2.234, 0.435, 9.811], [10.23, 0.572, 10.55], [8.259, 8.004, 9.284], [2.905, 9.26, 7.615], [4.011, 9.092, 10.024], [6.209, 3.398, 9.918], [2.659, 9.489, 9.223], [1.441, 1.63, 7.318], [7.373, 2.01, 5.802], [2.531, 6.176, 7.332], [7.741, 3.559, 6.253], [5.068, 5.57, 7.612], [2.299, 7.861, 5.392], [6.284, 1.317, 8.073], [1.122, 1.397, 10.52], [1.234, 2.767, 9.61], [8.258, 9.461, 9.943], [5.049, 3.27, 12.134], [7.706, 3.692, 12.254], [8.574, 0.166, 7.344], [2.776, 2.538, 15.351], [7.752, 3.458, 7.909], [4.185, 8.448, 11.495], [7.07, 2.44, 8.976], [6.338, 3.926, 11.431], [8.624, 0.337, 10.713], [7.122, 0.737, 6.817], [2.515, 6.272, 5.715], [0.587, 4.054, 7.338], [7.832, 7.003, 12.713], [7.248, 6.225, 15.672], [3.498, 5.505, 9.746], [2.121, 0.061, 5.414], [1.067, 1.28, 5.749], [6.765, 6.864, 11.532], [4.037, 5.784, 5.238], [10.129, 0.573, 5.415], [1.541, 8.443, 9.688], [3.575, 5.255, 8.166], [0.416, 9.106, 6.839], [1.365, 1.764, 12.094], [7.108, 8.424, 6.418], [3.849, 6.507, 16.194], [5.492, 5.781, 6.052], [1.964, 9.177, 6.289], [7.586, 6.874, 10.175], [3.882, 9.451, 12.746], [1.657, 3.068, 8.054], [7.347, 8.009, 7.978], [4.043, 4.103, 13.06], [9.776, 7.442, 9.089], [6.373, 9.893, 6.259], [3.213, 7.176, 11.718], [2.748, 4.621, 12.189], [0.413, 7.473, 10.232], [0.985, 2.749, 5.04], [1.237, 5.369, 5.166], [8.052, 1.636, 9.943], [6.233, 7.219, 5.786], [6.572, 4.59, 5.726], [0.334, 4.105, 5.737], [5.738, 8.088, 11.632], [7.486, 7.108, 20.008], [2.176, 7.714, 21.722], [0.413, 2.78, 23.537], [3.925, 6.6, 22.009], [5.671, 5.193, 21.523], [0.47, 1.827, 19.923], [3.8, 6.919, 19.866], [7.43, -0.027, 23.474], [7.528, 0.65, 18.168], [3.921, 2.784, 23.536], [0.42, -0.029, 23.48], [3.919, 1.349, 22.011], [5.605, 0.548, 17.536], [0.425, 6.597, 22.016], [5.764, 8.034, 19.308], [7.417, 2.783, 23.533], [4.55, 5.464, 13.802], [8.805, 8.61, 14.486], [9.476, -0.399, 18.694], [5.863, 0.46, 14.539], [9.168, 3.933, 23.11], [5.783, 8.094, 14.693], [2.162, 3.211, 19.388], [2.164, -0.063, 21.526], [7.593, 8.151, 16.337], [2.458, 7.56, 17.905], [8.224, 0.188, 14.195], [2.167, 3.932, 23.111], [3.712, 0.584, 18.218], [5.669, 2.464, 21.716], [0.374, 0.623, 17.746], [3.918, 5.224, 23.477], [0.415, 1.346, 22.008], [3.932, 8.032, 23.537], [2.316, 8.475, 19.677], [0.39, 7.584, 19.876], [5.67, 3.934, 23.105], [7.425, 8.033, 23.535], [5.676, 7.717, 21.714], [1.657, 8.137, 16.105], [6.381, 3.998, 14.756], [9.168, 5.193, 21.53], [8.996, 8.451, 19.674], [1.747, 1.48, 14.713], [9.178, 9.185, 23.106], [9.179, 7.714, 21.722], [7.917, -0.316, 16.288], [3.659, 1.674, 19.813], [0.184, 4.345, 19.125], [0.43, 8.03, 23.543], [7.179, 9.53, 19.372], [9.645, 5.525, 17.838], [9.26, 2.947, 19.576], [7.421, 1.349, 22.004], [5.678, 9.182, 23.106], [7.895, 2.042, 14.844], [0.514, 9.64, 16.364], [5.673, -0.06, 21.523], [7.416, 5.225, 23.483], [7.425, 6.6, 22.01], [3.922, -0.027, 23.479], [2.166, 2.461, 21.725], [9.174, -0.06, 21.519], [2.162, 5.188, 21.527], [4.177, 9.394, 19.331], [1.943, 2.021, 17.792], [2.241, 4.771, 18.026], [2.062, 3.95, 15.591], [0.419, 5.222, 23.488], [2.177, 9.182, 23.111], [7.473, 1.912, 19.853], [9.167, 2.467, 21.717], [4.117, 4.133, 19.325], [6.075, 4.062, 18.779], [3.659, 5.857, 18.072], [4.965, 4.332, 16.791], [1.086, 6.041, 10.635], [3.305, 9.338, 15.694], [3.843, 1.75, 16.291], [8.841, 7.455, 17.79], [8.342, 3.87, 14.149], [10.084, 0.564, 13.786], [1.876, -0.419, 18.605], [0.593, 6.388, 16.641], [5.954, 5.496, 11.484], [4.682, 9.502, 14.473], [6.772, 2.685, 17.429], [0.883, 7.253, 14.305], [9.634, 5.554, 13.628], [5.823, 2.273, 15.774], [9.625, 7.417, 13.296], [0.601, 5.139, 15.056], [7.994, 0.202, 12.196], [9.289, 1.955, 17.829], [5.673, 6.009, 18.444], [5.992, 8.257, 17.358], [8.11, 4.551, 18.829], [5.451, 5.686, 15.471]]}, "run_times": ["melt and quench of 2 cells with the learned potential PET-MAD, 64 runs (170 atoms): 2,002 to 7,638 s each on 4 vCPUs (AMD EPYC, Intel Xeon).", "r²SCAN relaxation, 128 runs (170 atoms): 120 to 1,322 s each on 16 vCPUs (AMD EPYC, Intel Xeon).", "HSE06 single point, 4 runs (170 atoms): 693 to 792 s each on 16 vCPUs (AMD EPYC)."]}